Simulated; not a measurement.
{"formula": "ScSAt", "space_group": "Pmmn", "property": "one free layer's structure and bands, and the energy to peel it off the crystal", "method": {"name": "r²SCAN+rVV10, with HSE06 for the gap that is marked so", "program": "dft", "known_error": "In our tests its exfoliation energies lay within the wide scatter of measurements for three crystals and 35% under the one measurement for a fourth, the gaps of 11 monolayers were on average a fifth narrower than tunnelling spectra give on a substrate (which itself narrows them), and the ionisation energies of three dichalcogenides were within 0.15 eV of the usual values on a substrate, so that with the narrow gaps their affinities came out 0.4 to 0.6 eV too large, while wide-gap BN's ionisation energy was 1.5 eV too small. Those tests were all without HSE06."}, "notes": ["The layer's other figures leave out spin–orbit coupling.", "The layer was relaxed with about 14 Å of vacuum between its images, keeping its symmetry, and wasn't tested for distortions or unstable vibrations. Its cell is converged to about 0.3% by its stress, with any steps made between relaxations in fixed cells.", "The space group and the ground state are the bulk crystal's, as are the sizes of the errors in the later notes, though their warnings about the method hold for the layer too.", "The remaining notes are on the crystal's structure and ground state.", "Nearly all the compounds of At from which the hull is built are copies of like elements' compounds, so a missing competing phase is likelier than usual.", "Spin–orbit coupling, left out unless a result names it, is strong in At. In our r²SCAN tests it raised four astatides' formation energies by 0.2 eV per At atom, lowered KAtF₄'s by as much, and narrowed the astatides' gaps by up to 0.9 eV.", "The gap in r²SCAN+rVV10 is typically 20 to 30% too narrow, by our tests.", "With spin–orbit coupling a gap in r²SCAN+rVV10 is usually too narrow, so it needn't be nearer the real one than the gap without."], "caution": "Some of these results are doubtful; see the notes after them.", "structure": {"free_layer": {"layer_group_in_its_standard_setting": "pmmn", "cell": {"a": 3.958, "b": 5.063, "gamma": 90.0}, "columns": ["element", "x", "y", "height_Å"], "atoms": [["Sc", 0.75, 0.75, -0.996], ["Sc", 0.25, 0.25, 0.996], ["S", 0.75, 0.25, -0.661], ["S", 0.25, 0.75, 0.661], ["At", 0.25, 0.75, -3.213], ["At", 0.75, 0.25, 3.213]], "relaxed_in": "r²SCAN+rVV10"}, "bulk_crystal": {"origin_choice": 2, "cell": {"a": 3.958, "b": 5.063, "c": 9.21}, "sites": [["Sc", "2a", 0.25, 0.25, 0.1072], ["S", "2b", 0.25, 0.75, 0.073], ["At", "2b", 0.25, 0.75, 0.6519]], "relaxed_in": "r²SCAN+rVV10", "starting_structure": "a guess, made by putting other elements into another crystal's structure, with its cell estimated from like compounds, by learned potentials and a fit to DFT's volumes"}}, "values": {"exfoliation_energy_meV_per_Å2": 14.7, "exfoliation_energy_meV_per_atom": 49, "layer_band_gap_eV": 1.71, "layer_gap_is_direct": true, "layer_valence_top_at": "Γ", "layer_conduction_bottom_at": "Γ", "layer_band_gap_hse06_eV": 2.38, "layer_band_gap_with_spin_orbit_eV": 1.34, "layer_ionisation_energy_eV": 5.89, "layer_electron_affinity_eV": 4.19, "layer_magnetic_order": "none", "layer_thickness_between_outermost_nuclei_Å": 6.43, "layer_strain_when_freed_percent": 0.0, "layer_spacing_in_the_crystal_Å": 9.21, "shortest_contact_between_layers_Å": 4.26}, "ground_state": {"method": "r²SCAN+rVV10", "program": "dft", "energy_above_hull_meV_per_atom": 0, "magnetic_order": "none"}, "notes_on_the_results": {"notes": ["Where the edges lie is less sure than the gap, since other valleys may come close.", "In HSE06, by the DFT code, at the same positions and without spin–orbit coupling, the layer's gap is 2.38 eV, direct or nearly so. The crystal's gap in HSE06 is 2.13 eV.", "In the DFT code's r²SCAN+rVV10, the layer's gap is 1.34 eV with spin–orbit coupling and 1.71 eV without.", "The shortest contact between the crystal's layers is At–At, which may be partly a chemical bond, unlike those in the van der Waals crystals of our tests."]}, "run_times": {"this_property": ["r²SCAN+rVV10 single point, 6 runs (6 atoms): from 26 s (90 k-points) to 39 s (30 k-points, cell with vacuum) on 4 vCPUs (Intel Xeon), summing to 3.0 min.", "r²SCAN+rVV10 relaxation in a fixed cell, 3 runs (6 atoms, 30 k-points, cell with vacuum): from 94 s (3 steps) to 1.8 min (4 steps) on 4 vCPUs (Intel Xeon), summing to 4.9 min.", "r²SCAN+rVV10 single point with band energies, 2 runs (6 atoms, bands at 70 k-points, cell with vacuum): 14 s (30 k-points) and 14 s (24 k-points) on 16 vCPUs (Intel Xeon).", "r²SCAN+rVV10 single point with band energies, 2 runs (6 atoms, bands at 10 k-points, cell with vacuum): 32 s (24 k-points) and 36 s (30 k-points) on 4 vCPUs (Intel Xeon).", "HSE06 single point with band energies, 2 runs (6 atoms): 32 s (64 k-points, bands at 2 k-points) and 34 s (30 k-points, bands at 3 k-points) on 16 vCPUs (Intel Xeon).", "r²SCAN+rVV10+SOC single point with band energies, 2 runs (6 atoms, 18 k-points, cell with vacuum): 43 s (bands at 13 k-points) and 5.4 min (with a search for the band edges over many further k-points) on 16 vCPUs (Intel Xeon).", "Together these used 2.7 vCPU-hours."]}}